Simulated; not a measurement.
{"what": "Modifying a surface, as before an etch: added F, on bare Ge(100), with buckled dimers (p(2×2))", "coverage": "2 F atoms in the cell, which is 1.6 per nm², or 1/4 for each (1×1) cell of the unreconstructed face", "series": "The coverage changes, through 2, 4, 6, 8, 10, 12, 16 and 20 in the cell.", "method": "Plane-wave PAW DFT in our DFT code, with a smooth cutoff centred on 570 eV, a Γ-centred 3×3 mesh, a dipole correction, and Gaussian smearing of 0.02 eV, extrapolated to zero. Slabs and gases were relaxed in r²SCAN+rVV10. RPBE, rev-vdW-DF2 and HSE06 are single points on the r²SCAN+rVV10 structures and lattice, and of those only rev-vdW-DF2 has dispersion. The cell keeps the untreated lattice, so a modified layer can be strained. Energies have no zero-point, thermal or spin–orbit terms, and none is a barrier. Each slab's energy had a search for lower electronic states, spin-polarised ones included (a lighter one in HSE06). Each gas is the lowest of a few shapes, in each functional's own lowest spin, which needn't be the measured ground state.", "starting_surface": "Ge₅₆H₁₆, over 128.0 Å². The slab was cut from the bulk crystal, with 7 atomic layers and an H-capped back. The lowest 2 layers and their H are held. The p(2×2) buckling stands in for the real face's closely related c(4×2).", "search": "Basin hopping with short anneals, on the learned potentials PET-MAD-XS and PET-MAD-S (1.6), which have no spin, tried 4,834 structures, with the added atoms on the surface, in its bonds and beneath it. The lowest structures on like materials and with other added elements were also tried here, first on a learned potential. The surface's own atoms could move, but none was added or lost. A structure didn't count if a molecule had come off, if two like added atoms had bonded, if one lay among the held atoms, or if it stood over 6 Å above the starting top. DFT calculated 14 of them and relaxed 9, with PET-MAD-S choosing the optimiser's steps. The lowest in this cell needn't be the real surface's form, nor one that it can reach.", "known_errors": "This kind's check against measurements passed for structures, and missed for energies and levels. In r²SCAN+rVV10, 25 bond lengths of adatoms on metals, Si and Ge were off by a mean 1.3% (0.03 Å), and the commonest site was right in all 30 layers, though for I on Ni(100) the lowest structure was a rebuilt one, and not the measured overlayer. It overbound H, O, Cl and I on metals by a mean 12% of the bond to the free atom (0.41 eV in 14 cases, against a mark of 8%), and by 28% in the four with a halogen. On those 14, rev-vdW-DF2 erred by 12% and RPBE by 5%. They take the lowest calculated coverage, which can be below the measured one. In r²SCAN+rVV10, eight changes of a work function, ionisation energy or electron affinity were off by a mean 38% (0.51 eV, against a mark of 25%), and 11 of 12 measured signs were right. The largest error was 87% (2.6 eV), for O on diamond, where the search found a rebuilt layer that the real surface needn't have. No binding energy was checked on a semiconductor. Against nine measured enthalpies of reactions among main-group gases, the bare electronic energies were off by a mean 2% (0.16 eV) in r²SCAN+rVV10, 8% in RPBE, 5% in rev-vdW-DF2 and 2% in HSE06. Against four of tungsten's fluorides, which also lack spin–orbit coupling, r²SCAN+rVV10 overbound by a mean 7% (0.9 eV). Removal energies haven't been checked against measurements, and aren't etch rates. They can jump by several eV between coverages, with how well the hole heals. Of about 1,600 whose remaining atoms another calculation also reached, a fifth were over 10% lower with the rest in its lowest known form. RPBE's removal energies can be far below the others'. In one test each on Si, TiN and HfO₂, relaxing the slabs in RPBE at its own volume raised them by 1, 5 and 19% (up to 0.65 eV), which closed under a fifth of that difference. A second search, twice as hard and from another seed, ended over 0.05 eV a cell above or below the first in 3 of 78 plain overlayers, and in 33 of 76 rebuilt layers. Those 33 differed by a median 3% of the mean reaction energy (0.04 eV), and four by over 10%. On the same structures and one k-point, VASP differed from our DFT code by a mean 0.7% in both 173 reaction energies (0.01 eV) and 100 removal energies (0.03 eV).", "lowest_structure_in_r²SCAN+rVV10": "The added atoms lie on the surface, and break none of its back bonds.", "reaction_energies_eV (negative is downhill)": [{"reaction": "1/2 F₂(g) → F(surface)", "mean_from_the_starting_surface": {"r²SCAN+rVV10": -3.81, "RPBE": -3.38, "rev-vdW-DF2": -3.54, "HSE06": -3.71}, "methods_on_its_sign": "they agree"}, {"reaction": "F(g) → F(surface)", "mean_from_the_starting_surface": {"r²SCAN+rVV10": -4.67, "RPBE": -4.36, "rev-vdW-DF2": -4.72, "HSE06": -4.48}, "methods_on_its_sign": "they agree"}, {"reaction": "HF(g) → F(surface) + 1/2 H₂(g)", "mean_from_the_starting_surface": {"r²SCAN+rVV10": -1.0, "RPBE": -0.68, "rev-vdW-DF2": -0.83, "HSE06": -0.8}, "methods_on_its_sign": "they agree"}], "taking_off_an_atom": {"about": "The energy to take one atom of the surface into the gas, alone or with ligands from within 5 Å. PET-MAD-S ranked up to 12 unlike atoms that have enough within that reach, mostly with only their own and the nearest others, and DFT relaxed what the easiest of those left behind. That had no further search, so each value is an upper bound on its reaction's energy in this cell. A lone atom was taken from a modified site. Bonds and moves are net changes, since a like atom can drop into the hole. Only these products were tried.", "from_this_surface": [{"leaves_as": "GeF(g)", "its_unpaired_electrons_in_r²SCAN+rVV10": 1, "energy_eV": {"r²SCAN+rVV10": 4.34, "RPBE": 3.18, "rev-vdW-DF2": 3.55, "HSE06": 4.21}, "methods_on_the_sign": "they agree", "bonds_cut": {"Ge–Ge": 3}, "its_ligands": "It had 1 of its 1 ligand already.", "atoms_tried": 7, "largest_move_of_the_rest_Å": 1.86, "doubts": ["Some of these results are doubtful; see the notes after them."], "notes_on_the_results": {"doubts": ["It has little or no gap in r²SCAN+rVV10, and the mesh was chosen for a slab with one."]}}, {"leaves_as": "GeF₂(g)", "its_unpaired_electrons_in_r²SCAN+rVV10": 0, "energy_eV": {"r²SCAN+rVV10": 3.29, "RPBE": 1.86, "rev-vdW-DF2": 2.33, "HSE06": 3.03}, "methods_on_the_sign": "they agree", "bonds_cut": {"Ge–Ge": 3, "Ge–F": 1}, "its_ligands": "It had 1 of its 2 ligands, and took 1 from other atoms.", "atoms_tried": 2, "largest_move_of_the_rest_Å": 0.44}], "from_the_starting_surface": [{"leaves_as": "Ge(g)", "its_unpaired_electrons_in_r²SCAN+rVV10": 2, "energy_eV": {"r²SCAN+rVV10": 5.17, "RPBE": 4.04, "rev-vdW-DF2": 4.58, "HSE06": 4.93}, "methods_on_the_sign": "they agree", "bonds_cut": {"Ge–Ge": 3}, "atoms_tried": 4, "largest_move_of_the_rest_Å": 0.74}]}, "the_modified_layer": {"about": "All in r²SCAN+rVV10, as means over each group. For the surface's own atoms, two numbers are the values before and after the modification. Bonds are judged by distance. A back bond joins two of the starting surface's atoms, other than H and terminal groups, and counts as broken once it's 25% longer or another atom has gone into it. ICOHP (more negative for a stronger covalent bond, and not a bond energy) and the bond order ICOBI come from our DFT code's own, still provisional projection, and compare only between bonds of the same elements. Bader's charges are left out where their basins are in doubt. Löwdin's depend on the projection, and show only trends.", "added_atoms": [{"atoms": "2 F, bonded to 1 Ge", "height_over_those_Å": 1.65, "Bader_charge_e": -0.72, "Löwdin_charge_e": -0.48, "F–Ge": {"length_Å": 1.755, "ICOHP_eV": -6.75, "ICOBI": 0.66}}], "lowest_and_highest_added_atom_over_the_starting_top_Å": [1.15, 1.16], "mean_distance_to_the_nearest_like_added_atom_Å": {"F": 3.69}, "the_surface's_atoms": [{"atoms": "2 Ge, bonded to 1 F of the added atoms", "rise_Å": -0.09, "Bader_charge_e": [0.07, 0.67], "change_of_Löwdin_charge_e": 0.51, "back_bonds_an_atom": {"before": 3.0, "kept": 3.0}, "kept_back_bonds": {"to": "Ge", "length_Å": [2.5, 2.482], "ICOHP_eV": [-4.86, -5.02], "ICOBI": [0.904, 0.829]}}], "broken_back_bonds_in_the_cell": 0}, "levels_eV": {"about": "The edges are the highest filled and lowest empty levels on the mesh, from the vacuum over the top face. The whole slab's are often states of its untreated back. They are a thin slab's, which may be surface states, and aren't the bulk's ionisation energy or electron affinity.", "edges": {"r²SCAN+rVV10": {"before": {"whole_slab": [-4.97, -4.65]}, "after": {"whole_slab": [-5.55, -5.05]}}, "HSE06": {"before": {"whole_slab": [-5.07, -4.41]}, "after": {"whole_slab": [-5.69, -4.84]}}}, "rise_of_the_vacuum_level_over_the_held_atoms'_potential": {"r²SCAN+rVV10": 0.57, "RPBE": 0.56, "rev-vdW-DF2": 0.57, "HSE06": 0.61}}, "other_structures": {"others_that_r²SCAN+rVV10_relaxed_to_within_0.01_to_0.2_eV_a_cell": 1}, "structure": {"about": "Relaxed in r²SCAN+rVV10, in Cartesian Å, and without its 48 deepest atoms.", "cell": [[11.313, 0.0, 0.0], [0.0, 11.313, 0.0], [0.0, 0.0, 29.0]], "added": ["F 5.58 0.08 12.83", "F 2.97 2.69 12.83"], "others": ["Ge 8.08 3.22 11.70", "Ge 2.43 8.89 11.70", "Ge 8.93 8.04 11.69", "Ge 3.42 2.23 11.20", "Ge 5.21 0.45 11.16", "Ge 0.70 10.53 10.88", "Ge 6.44 4.96 10.88", "Ge 10.62 6.35 10.85", "Ge 9.75 4.21 10.07", "Ge 1.45 7.22 10.07", "Ge 7.23 7.12 10.07", "Ge 9.85 9.74 10.07", "Ge 4.08 9.87 10.06", "Ge 7.10 1.57 10.06", "Ge 1.46 1.35 10.00", "Ge 4.30 4.20 10.00", "Ge 5.65 8.48 8.73", "Ge 8.49 0.01 8.73", "Ge 11.29 2.84 8.70", "Ge 2.82 5.68 8.70", "Ge 8.48 5.65 8.48", "Ge 0.01 8.49 8.48", "Ge 2.86 11.29 8.47", "Ge 5.68 2.80 8.47"]}, "run_times": ["r²SCAN+rVV10 relaxation of the starting surface in our DFT code, with other functionals' single points (72 atoms): 644 s on 16 vCPUs (AMD EPYC).", "r²SCAN+rVV10 relaxations of a gas in our DFT code, with other functionals' single points, 7 runs (1 to 3 atoms): 29 to 1,851 s each on 8 vCPUs (AMD EPYC).", "r²SCAN+rVV10 relaxations with the treatment undone, in our DFT code (72 atoms): 218 s on 16 vCPUs (AMD EPYC 9755).", "r²SCAN+rVV10 relaxations of the surfaces that products leave behind, in our DFT code, with other functionals' single points, 2 runs (71 atoms): 2,861 to 9,265 s each on 16 vCPUs (AMD EPYC).", "HSE06 single points in our DFT code, from r²SCAN+rVV10's states, 2 runs (71 atoms): 132 to 158 s each on one H200.", "basin hopping on the learned potentials PET-MAD-XS and PET-MAD-S (1.6), 2 runs (74 atoms): 427 to 524 s each on 16 vCPUs (AMD EPYC, Intel Xeon).", "r²SCAN+rVV10 relaxations of a coverage's candidates in our DFT code, with other functionals' single points (74 atoms): 5,597 s on 16 vCPUs (AMD EPYC).", "relaxations with a learned potential, and not DFT, 2 runs (74 atoms): 1 s each on one shared H100.", "a look for atoms to remove, on the learned potential PET-MAD-S (1.6): 34 s on 16 vCPUs (Intel Xeon)."]}